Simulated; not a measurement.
{"formula": "CaV2O6", "space_group": "C2/m", "property": "point defect", "of": {"defect": "F on O's site", "site": ["O", "4i", 0.0902, 0, 0.7284]}, "method": {"name": "r²SCAN supercell at one k-point, searched from several starting structures in PBEsol, corrected for its size, and set against HSE06's band edges", "program": "VASP 6.6.1, with our DFT code for the band edges and the permittivity, and pydefect 0.10.1 for the correction", "known_error": "Twenty donors' levels were 0.15 eV from measured ones on average, but the seven deeper than 0.1 eV were 0.4 off and the worst 1.4; formation energies were 0.5 eV off for Schottky and Frenkel pairs, nearly all in halides, and a like calculation of neutral oxygen vacancies was 0.8 eV off."}, "notes": ["Charges from +1 to −1 were calculated, in a supercell of 54 atoms whose images lie 9.5 Å apart. There, at one mean-value k-point, away from Γ, VASP relaxed nine defect structures with PBEsol, and then, with r²SCAN, the best at each charge that the defect held. A relaxation stops, often at its first step in the second functional, once it is predicted to gain under 4 meV more in the first or 8 meV in the second, and that gain is counted. One that runs out of steps may have up to 50 meV left. The size correction (after Kumagai and Oba) uses a static permittivity of 7.4 to 17.5 by axis. Of three sites it is on the one that is lowest at a charge of +1, by 0.06 and 0.50 eV in PBEsol. Its other charges were started only there, and on another site its levels may differ.", "The remaining notes are on the crystal's structure and ground state.", "In our tests on thirteen oxides of pentavalent V, the gap in r²SCAN was from 13% narrower than the measured one to 30% wider, and more often wider."], "caution": "The crystal's structure or ground state is in some doubt; see the notes after the results.", "structure": {"cell": {"a": 10.114, "b": 3.636, "c": 7.131, "beta": 103.5}, "sites": [["Ca", "2a", 0, 0, 0], ["V", "4i", 0.2362, 0, 0.6712], ["O", "4i", 0.0902, 0, 0.7284], ["O", "4i", 0.246, 0, 0.3964], ["O", "4i", 0.3601, 0, 0.874]], "relaxed_in": "r²SCAN", "starting_structure": "a calculated one from the Materials Project"}, "values": {"host_band_gap_eV": 4.51, "stable_charges": [1, 0, -1], "transition_levels": [{"charges": "+1/0", "above_valence_band_eV": 2.63, "below_conduction_band_eV": 1.88}, {"charges": "0/-1", "above_valence_band_eV": 4.43, "below_conduction_band_eV": 0.07}], "formation_energy_with_fermi_level_at_valence_band_top_eV": {"+1": -2.14, "0": 0.49, "-1": 4.93}, "formation_energy_with_fermi_level_in_mid_gap_eV": 0.12, "growth_for_these_energies": {"favours_the_defect": "most", "chemical_potentials_from_elements_at_0_K_eV": {"F": -3.3, "O": -1.69}, "in_equilibrium_with": ["solid Ca₂V₂O₇ from the Materials Project", "solid CaF₂ from the Materials Project", "solid V₆O₁₃ from the Materials Project"]}, "unpaired_electrons": {"+1": 0, "0": 1, "-1": 0}, "capture_of_a_carrier": {"charge_before": 0, "captures": "hole", "zero_phonon_line_eV": 2.63, "relaxation_energy_eV": 0.78, "mean_phonon_energy_meV": 89, "huang_rhys_factor": 8.8, "classical_barrier_to_nonradiative_capture_eV": 1.1, "emission_peak_if_radiative_eV": 1.85, "emission_width_at_300_K_eV": 0.64}}, "ground_state": {"method": "r²SCAN", "program": "our DFT code", "energy_above_hull_meV_per_atom": 0, "magnetic_order": "none"}, "notes_on_the_results": {"notes": ["Aligned by the mean electrostatic potential, HSE06's valence-band top lies 0.72 eV below r²SCAN's, and its conduction-band bottom 0.63 eV above r²SCAN's, whose gap is 3.16 eV with the supercell's settings. Unless it is said below, a deep level stays put while those edges move, so its depth changes by that edge's shift.", "At a charge of +1, it has 1 V at 1.79 Å and 1 Ca at 2.33 Å, where O had 1 V at 1.62 Å and 1 Ca at 2.33 Å. At a charge of 0, with one unpaired electron and 80% of the atoms' spin on one V, it has 1 V at 1.86 Å and 1 Ca at 2.26 Å, where O had 1 V at 1.62 Å and 1 Ca at 2.33 Å. At a charge of −1, it has 1 V at 1.85 Å and 1 Ca at 2.28 Å, where O had 1 V at 1.62 Å and 1 Ca at 2.33 Å.", "At a charge of 0 the defect can capture a hole from the valence-band top, which frees 2.63 eV. The atoms then move, by 1.1 amu^½ Å in mass-weighted distance, and give 0.78 eV to phonons, so the emission peaks at 1.85 eV. Of that relaxation, 0.34 eV is the correction for the cell's size, mostly for the ions' polarisation beyond it. The motion and its forces are only those within the cell. By the forces that set off that motion, the phonons' mean energy is 89 meV, and so the Huang–Rhys factor is 8.8. That makes the band 0.62 eV wide at half its height in the cold, and 0.64 eV at 300 K. The two states' parabolas cross 1.1 eV up, which is the classical barrier to capture without light. Any error in HSE06's gap passes into these energies. Stiff modes rule the phonons' mean energy, so the Huang–Rhys factor is a lower bound. The hole is taken from its band's edge, though by this method it first traps itself in this crystal, by 0.50 eV, which would lower the zero-phonon line by as much. In our tests in GaN, this method's emission peaks were 0.15 to 0.9 eV too low.", "F₂ and O₂ are taken as no richer than at 1000 K and 1 bar, and all else is at 0 K. With the Fermi level less than 2.14 eV above the valence-band top its energy is below zero, so it would form until it had pushed the Fermi level back.", "The level (0/−1) lies inside r²SCAN's own conduction band, and would leave the gap if it moved with that edge to HSE06's. The level (0/−1) lies so near the conduction-band bottom that the charge −1 may not be stable. By this method, the last electron at a charge of −1 is bound hardly more deeply, if at all, than one that traps itself in the perfect crystal, which gains 0.58 eV with its self-interaction avoided. So it may belong or pass to the host, and that charge may not be stable. Only the nearest neighbours are listed, so longer bonds may be left out. In such a compound of V, HSE06's gap may be too wide as well as too narrow, and the levels' depths err with it. The edges' error also passes into the formation energies of charged states, and of those with a shallow or localised carrier.", "The remaining notes are on the crystal's structure and ground state.", "Only estimates put some other structures of this formula higher, so one may still be lower. They rest partly on stored DFT results in our DFT code's r²SCAN and our DFT code's r²SCAN+rVV10, shifted by a fit to the scale of our DFT code's r²SCAN, and partly on a structure that a learned potential relaxed, and DFT didn't."]}, "run_times": {"this_property": ["Our DFT code, r²SCAN single point (9 atoms, 100 k-points): 4 s on 4 vCPUs (AMD EPYC 9R45).", "Our DFT code, HSE06 single point with band energies (9 atoms, 50 k-points, bands at 4 k-points): 35 s on 16 vCPUs (AMD EPYC).", "Our DFT code, r²SCAN single point with band energies (9 atoms, 162 k-points, bands at 4 k-points): 9 s on 4 vCPUs (AMD EPYC).", "Our DFT code, r²SCAN DFPT Γ-point phonons, permittivity and Born charges with their ground state (9 atoms, 100 k-points, 100-point k-mesh for the density and further k-points of its own for the field's response): 62 s on 4 vCPUs (Intel Xeon Platinum 8488C).", "pydefect, finite-size charge corrections, 11 runs: 2 to 3 s each on 4 vCPUs (AMD EPYC), summing to 26 s.", "Its runs, timed or not, include those on the perfect crystal, and any on an element, but not those behind its hull of competing phases."]}}